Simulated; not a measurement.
{"formula": "ZrGeTe", "space_group": "P4/nmm", "property": "vacancy", "of": {"defect": "Zr vacancy", "charge": 0}, "method": {"name": "r²SCAN supercell, relaxed in a fixed cell", "program": "dft", "known_error": "In 25 pure metals the vacancy's energy was 0.3 eV from the measured one on average and up to 1.1 eV off; no alloy or metallic compound was checked, and of magnetic compounds only two oxides, whose O vacancies were 0.3 and 0.9 eV too high."}, "notes": ["It is in a supercell of 48 atoms that repeats every 10.6 Å.", "In the compound the chemical potential of Zr is at most its element's, and wherever it is lower, the vacancy costs less by as much.", "The values leave out spin–orbit coupling."], "caution": "The crystal's structure or ground state is in some doubt; see the notes after the results.", "structure": {"origin_choice": 2, "cell": {"a": 3.764, "c": 10.11}, "sites": [["Zr", "2c", 0.25, 0.25, 0.2137], ["Ge", "2a", 0.75, 0.25, 0], ["Te", "2c", 0.25, 0.25, 0.6562]], "relaxed_in": "r²SCAN", "starting_structure": "a measured one from the Crystallography Open Database"}, "values": {"formation_energy_with_its_atom_put_in_its_element_eV": 4.23, "the_same_with_no_atom_moved_eV": 4.47, "element_as": "ω-Zr (space group P6/mmm, lower in r²SCAN than its usual form)", "change_of_net_moment_muB": 0.0}, "ground_state": {"method": "r²SCAN", "program": "dft", "energy_above_hull_meV_per_atom": 0, "magnetic_order": "none"}, "notes_on_the_results": {"notes": ["Relaxing moves the nearest atoms: 4 Ge by 0.04 Å inwards; 4 Te by 0.02 Å outwards.", "A learned potential (PET-OMat) gave DFT its first guess, and found no other low minimum by pushing the atoms around this vacancy.", "The remaining notes are on the crystal's structure and ground state.", "The crystal's relaxation moved far from the starting structure.", "Its volume ends 11% larger and its cell's c ends 18% longer than in the measured structure from which it began, which is beyond the usual error."]}, "run_times": {"this_property": ["The learned potential PET-OMat, relaxations of a supercell with a vacancy (47 atoms, 1 defect position): 22 s on 16 vCPUs (AMD EPYC).", "r²SCAN relaxation in a fixed cell, 2 runs (16 k-points): 20 s (47 atoms, 5 steps) and 21 s (48 atoms, 4 steps) on 16 vCPUs (AMD EPYC).", "r²SCAN single point, 3 runs (47 atoms): from 35 s (16 k-points, spin-polarised) to 70 s (147 k-points) on 16 vCPUs (AMD EPYC), summing to 2.4 min.", "r²SCAN single point, 3 runs: from 7 s (6 atoms, 128 k-points) to 53 s (47 atoms, 16 k-points) on 4 vCPUs (AMD EPYC), summing to 78 s.", "Together these used 60 vCPU-minutes.", "Its runs, timed or not, include those on the perfect crystal, but not any shared ones behind its element's energy."]}}